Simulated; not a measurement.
{"formula": "TlCrGeSe3", "space_group": "P2_1/m", "property": "band gap", "method": {"name": "HSE06, without phonons or spin–orbit coupling", "program": "dft", "known_error": "In our tests on 44 magnetic insulators of 3d metals, HSE06 missed the measured gap, mostly an edge of absorption, by 0.7 eV on average, and was usually too wide."}, "notes": ["The least direct gap is taken within one spin.", "Spin–orbit coupling, which is left out, may narrow or close this gap.", "In our tests on 202 insulators with thallium, it took 0.15 eV off the gap in the median, and up to 1.0.", "HSE06's band edges were sought on its k-mesh, at points where the ground state's bands lie at or near their edges, and where its own levels pointed to a narrower gap. So a place that symmetry doesn't fix is usually taken from those bands, and is only rough.", "HSE06 can open a false gap in a magnetic chalcogenide, pnictide or intermetallic compound of V, Cr, Fe, Co or Ni that is really a metal, or make a real gap far too wide: in one of our tests three times the measured one.", "HSE06 with spin–orbit coupling isn't set up here for magnets.", "Coordinates of k are in the reciprocal axes of the conventional cell.", "The remaining notes are on the crystal's structure and ground state.", "r²SCAN+rVV10 can choose the wrong magnetic order, or give one to a crystal that really has none."], "caution": "The crystal's structure or ground state is in some doubt; see the notes after the results.", "structure": {"cell": {"a": 8.213, "b": 3.749, "c": 10.143, "beta": 108.67}, "sites": [["Tl", "2e", 0.2237, 0.25, 0.2626], ["Cr", "2e", 0.631, 0.25, 0.1547], ["Ge", "2e", 0.1325, 0.25, 0.5539], ["Se", "2e", 0.1424, 0.25, 0.7984], ["Se", "2e", 0.5924, 0.25, 0.8996], ["Se", "2e", 0.6469, 0.25, 0.4141]], "relaxed_in": "r²SCAN+rVV10", "starting_structure": "a calculated one from the Open Quantum Materials Database"}, "values": {"band_gap_eV": 0.38, "gap_type": "indirect", "valence_top_at": "near k = (0.48, 0.09, −0.2)", "conduction_bottom_at": "near k = (0.26, 0.45, 0.02)", "least_direct_gap_eV": 0.75, "least_direct_gap_at": "near k = (0.5, 0.12, 0)", "band_gap_with_spin_orbit_eV": null}, "ground_state": {"method": "r²SCAN+rVV10", "program": "dft", "energy_above_hull_meV_per_atom": 13, "band_gap_eV": 0.12, "band_gap_with_spin_orbit_eV": 0.0, "magnetic_order": "ferromagnetic"}, "notes_on_the_results": {"notes": ["Both edges belong to the majority spin.", "The remaining notes are on the crystal's structure and ground state.", "Calculated moments can open a gap as narrow as this crystal's in one that is really a metal, as r²SCAN's do in TaSe₂, though a real gap may also be wider."]}, "run_times": {"this_property": ["HSE06 single point with band energies, 4 runs (12 atoms, 30 k-points, spin-polarised): from 78 s (bands at 10 k-points) to 1.8 min (bands at 16 k-points) on 16 vCPUs (Intel Xeon), summing to 6.4 min.", "PBEsol+U single point, 6 runs (12 atoms, 12 k-points, spin-polarised): 9 to 22 s each on 4 vCPUs (Intel Xeon), summing to 88 s.", "PBEsol+U search for the lowest filling of the orbitals (12 atoms, 12 k-points, spin-polarised, light settings): 15 s on 4 vCPUs (Intel Xeon).", "Together these used 1.8 vCPU-hours."]}}